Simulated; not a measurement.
{"formula": "HgCd4S5", "space_group": "R3m", "property": "second-order optical susceptibility", "method": {"name": "r²SCAN perturbation theory to third order, for the electrons at low frequency with the ions held, on the structure from r²SCAN+rVV10", "program": "The DFT code, with our own scripts for the figures over directions", "known_error": "In our tests on CdTe, ZnGeP₂, GaAs and ZnO, whose gaps in r²SCAN are under 1.5 eV, the largest entries were 1.2, 1.2, 1.35 and 3.2 times those measured with infrared light (ZnO's by Zu et al., arXiv:2304.14532), and a smaller entry was far rougher."}, "notes": ["The response has local fields but no excitons, and keeps r²SCAN's own gap, which is about 1.0 eV on its k-mesh, though a mesh can miss the band edges.", "d is half of χ⁽²⁾, in Voigt's notation with x along a and z along c. Symmetry, and Kleinman's at low frequency, gives the entries that aren't listed, and all change sign in the inverted crystal.", "A powder's d is Kurtz and Perry's root mean square over orientations, which ignores phase matching. The largest d is a size, without its sign.", "Miller's ratio is the powder's d over the cube of the mean linear susceptibility.", "The tests that give the known error had no compound of Hg.", "The values leave out spin–orbit coupling.", "The remaining notes are on the crystal's structure and ground state.", "Without spin–orbit coupling, a narrow gap in r²SCAN+rVV10 of a compound of Sb, Te, Hg or Tl can be too wide as well as too narrow."], "structure": {"cell": {"a": 4.144, "c": 50.699}, "sites": [["Hg", "3a", 0, 0, 0], ["Cd", "3a", 0, 0, 0.1997], ["Cd", "3a", 0, 0, 0.3999], ["Cd", "3a", 0, 0, 0.5995], ["Cd", "3a", 0, 0, 0.7999], ["S", "3a", 0, 0, 0.0503], ["S", "3a", 0, 0, 0.2497], ["S", "3a", 0, 0, 0.45], ["S", "3a", 0, 0, 0.6494], ["S", "3a", 0, 0, 0.8499]], "relaxed_in": "r²SCAN+rVV10", "starting_structure": "a calculated one from the Alexandria database"}, "values": {"powder_d_pm_per_V": 24.3, "largest_d_with_pump_and_harmonic_polarised_alike_pm_per_V": 35.0, "light_polarised_for_that_d": "at θ = 72° from z and φ = −30° from x", "d_pm_per_V": {"d22": -27.1, "d33": 26.3, "d31": -14.9}, "refractive_indices_for_light_polarised": {"across c": 2.504, "along c": 2.455}, "miller_ratio_pm_per_V": 0.174}, "ground_state": {"method": "r²SCAN+rVV10", "program": "dft", "energy_above_hull_meV_per_atom": 12, "magnetic_order": "none"}, "run_times": {"this_property": ["r²SCAN DFPT Raman tensors and χ⁽²⁾ with their ground state (10 atoms, 49 k-points, 784-point k-mesh for the density and further k-points of its own for the field's response): 15 min on 16 vCPUs (AMD EPYC)."]}}